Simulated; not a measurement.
{"fragment": "H2O", "formula": "H2O", "face": "Rh(111)", "about": "Part of a network of reactions for the thermal atomic layer deposition of Rh on itself. The slab was cut from the crystal at rev-vdW-DF2's lattice (a = 3.811 Å), and is 6.6 Å thick, with its lowest 50% of atoms held. In rev-vdW-DF2's tests of this slab with Cl, CO and an adatom, a finer k-mesh than the energies' moved an energy of adsorption by up to 0.01 eV (0.6%), a wider cell (where the site was the same) by 0.04 eV (2.1%), and more held layers by 0.06 eV (3.0%), where the percentages are of those energies' mean size. The clean slab has no moment in rev-vdW-DF2, but r²SCAN+rVV10 has a magnetic state that is 3 meV an atom lower, which isn't used.", "method": "Plane-wave PAW DFT. rev-vdW-DF2 made the structures and vibrations, from starts that learned potentials proposed, and r²SCAN+rVV10, optB88-vdW and RPBE are single points on those structures. optB88-vdW is close kin to rev-vdW-DF2, so their agreement shows little, and RPBE has no dispersion, so it binds large fragments too weakly. A star marks what is adsorbed. Each fragment is alone in its cell on a clean face, where a film that grows is crowded and rough. Energies are electronic, with no zero-point energy unless they say so. The slab is Rh64, with its lowest 32 atoms held, in a cell of 1.01 nm² by 22.5 Å, with a dipole correction. Its k-mesh is 2×2 shifted for structures and 3×3 shifted for energies, which are extrapolated from a Gaussian smearing of 0.2 eV. Each energy had a search for lower electronic states. rev-vdW-DF2's also tested for a magnet, and the other methods have spin only where it found one. Free molecules and solids were relaxed in rev-vdW-DF2 too, in cells and meshes of their own, and each method has one cutoff for them and the slab. Atoms count as bonded within 1.22 times the sum of their covalent radii plus 0.1 Å, and hollows of different stacking aren't told apart. Wavenumbers are with the slab held still, so by the reduced mass the stretch of a bond to one of its atoms is too low, by up to about half where that atom is much the lighter.", "search": "The learned potential PET-MAD relaxed 32 starts, which were made by docking it at random sites. It then tried 16 changes to the lowest. Another learned potential relaxed 48 more starts. DFT relaxed 1 of the proposed structures.", "known_errors": ["Against 9 binding energies of H, O and small molecules on Ru, Rh and Ir, derived from measurements, the mean absolute error was 0.33 eV (29% of the mean size) in rev-vdW-DF2, 0.49 (43%) in r²SCAN+rVV10, 0.33 (29%) in optB88-vdW and 0.29 (25%) in RPBE. In rev-vdW-DF2, all of them were too strong. RPBE's error is mostly that of NH₃ and two alkanes, which it binds too weakly or not at all. In rev-vdW-DF2, 7 differences between them of over 0.2 eV (0.61 on average) were 25% off, and 100% had the right sign. So rev-vdW-DF2 missed our pass mark (0.2 eV and 25%, with differences under 50% off and 85% right in sign). Trends between faces are barely tested. No measured case had a halogen, a precursor or a large ligand, or was on Mo or a compound.", "A random 75 early fragments were searched again, about three times as hard and from another seed. In rev-vdW-DF2 that found a state over 0.1 eV lower (3% of a mean formation energy) in 6 of them, by at most 0.8 eV. The larger ones among them had had about 50 to 65 starts on PET-MAD, where later ones have 112."], "adsorption_energy_eV": {"reaction": "H2O(g) → H2O*", "rev-vdW-DF2": -0.5, "r²SCAN+rVV10": -0.64, "optB88-vdW": -0.51, "RPBE": -0.08, "range": "0.56 eV, 129% of their mean size (0.14 eV without RPBE)", "signs": "agree"}, "desorption": {"about": "Whole, by detailed balance with an ideal gas, assuming that every collision sticks with no barrier, on 15 sites a nm². It may react sooner. The adsorbate's atoms vibrate harmonically on a rigid slab, with imaginary modes and those under 50 cm⁻¹ raised to that, which understates the entropy of what is loosely bound.", "°C": [200, 300, 400], "rev-vdW-DF2_zero_point_change_on_adsorbing_eV": 0.07, "free_energy_of_adsorption_at_10_Pa_eV": {"rev-vdW-DF2": [0.54, 0.75, 0.95], "r²SCAN+rVV10": [0.4, 0.61, 0.81], "optB88-vdW": [0.53, 0.74, 0.94]}, "log10_rate_constant_per_s": {"rev-vdW-DF2": [10.1, 10.8, 11.3], "r²SCAN+rVV10": [8.6, 9.6, 10.3], "optB88-vdW": [10.0, 10.7, 11.2], "range": [1.5, 1.2, 1.0]}, "unbound_at_this_structure_or_too_weakly_bound_for_a_rate_in": ["RPBE"]}, "in_rev-vdW-DF2": {"bonded": "O to 1 Rh", "bonds_to_the_slab_Å": {"O1–Rh(s)": [2.27]}, "own_bonds_Å": {"O1–H2": 0.98, "O1–H3": 0.98}, "bader_charge_e": 0.06, "bader_charges_e": {"O1": -1.07, "H2": 0.57, "H3": 0.57}, "work_function_eV": {"clean": 5.43, "with_it": 4.92}, "d_band_centre_of_the_bonded_atoms_when_clean_eV": -1.77, "largest_move_of_a_slab_atom_Å": 0.06, "wavenumbers_cm-1": "57 90 93 228 507 525 1546 3533 3628", "structure_Å": "O1 0.00 0.00 2.33; H2 -0.12 -0.95 2.53; H3 -0.87 0.41 2.51; Rh(s) 0.07 0.02 0.06"}, "run_times": ["a search for a fragment's poses with the learned potential PET-MAD (67 atoms): 63 s on 16 vCPUs (AMD EPYC).", "relaxations with a learned potential, and not DFT (67 atoms): 3 s on one shared H100.", "rev-vdW-DF2 relaxation of a slab, 2 runs (64 to 67 atoms): 27 to 78 s each on 16 vCPUs (AMD EPYC).", "rev-vdW-DF2 single point on a slab, with a search for lower electronic states, 3 runs (64 to 67 atoms): 21 to 321 s each on 16 vCPUs (AMD EPYC).", "r²SCAN+rVV10 single point on a slab, with a search for lower electronic states, 2 runs (64 to 67 atoms): 103 to 123 s each on 16 vCPUs (AMD EPYC).", "optB88-vdW single point on a slab, with a search for lower electronic states, 2 runs (64 to 67 atoms): 43 to 50 s each on 16 vCPUs (AMD EPYC).", "RPBE single point on a slab, with a search for lower electronic states, 2 runs (64 to 67 atoms): 26 to 33 s each on 16 vCPUs (AMD EPYC).", "rev-vdW-DF2 force constants of an adsorbate by finite differences in the DFT code (67 atoms): 253 s on 16 vCPUs (AMD EPYC)."]}